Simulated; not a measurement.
{"fragment": "cyclo[CCCH2CH2CCCH2CH]", "formula": "C8H7", "face": "Ir(111)", "about": "Part of a network of reactions for the thermal atomic layer deposition of Ir on itself. The slab was cut from the crystal at rev-vdW-DF2's lattice (a = 3.859 Å), and is 11.1 Å thick, with its lowest 67% of atoms held. In rev-vdW-DF2's tests of this slab with Cl, CO and an adatom, a finer k-mesh than the energies' moved an energy of adsorption by up to 0.02 eV (1.0%), a wider cell (where the site was the same) by 0.05 eV (2.3%), and more held layers by 0.06 eV (2.9%), where the percentages are of those energies' mean size.", "method": "Plane-wave PAW DFT. rev-vdW-DF2 made the structures and vibrations, from starts that learned potentials proposed, and r²SCAN+rVV10, optB88-vdW and RPBE are single points on those structures. optB88-vdW is close kin to rev-vdW-DF2, so their agreement shows little, and RPBE has no dispersion, so it binds large fragments too weakly. A star marks what is adsorbed. Each fragment is alone in its cell on a clean face, where a film that grows is crowded and rough. Energies are electronic, with no zero-point energy unless they say so. The slab is Ir96, with its lowest 64 atoms held, in a cell of 1.03 nm² by 27.5 Å, with a dipole correction. Its k-mesh is 2×2 shifted for structures and 3×3 shifted for energies, which are extrapolated from a Gaussian smearing of 0.2 eV. Each energy had a search for lower electronic states. rev-vdW-DF2's also tested for a magnet, and the other methods have spin only where it found one. Free molecules and solids were relaxed in rev-vdW-DF2 too, in cells and meshes of their own, and each method has one cutoff for them and the slab. Atoms count as bonded within 1.22 times the sum of their covalent radii plus 0.1 Å, and hollows of different stacking aren't told apart. Wavenumbers are with the slab held still, so by the reduced mass the stretch of a bond to one of its atoms is too low, by up to about half where that atom is much the lighter.", "search": "The learned potential PET-MAD relaxed 112 starts, which were made by docking it at random sites. It then tried 96 changes to the lowest. Another learned potential relaxed 144 more starts. DFT relaxed 2 of the proposed structures.", "known_errors": ["Against 9 binding energies of H, O and small molecules on Ru, Rh and Ir, derived from measurements, the mean absolute error was 0.33 eV (29% of the mean size) in rev-vdW-DF2, 0.49 (43%) in r²SCAN+rVV10, 0.33 (29%) in optB88-vdW and 0.29 (25%) in RPBE. In rev-vdW-DF2, all of them were too strong. RPBE's error is mostly that of NH₃ and two alkanes, which it binds too weakly or not at all. In rev-vdW-DF2, 7 differences between them of over 0.2 eV (0.61 on average) were 25% off, and 100% had the right sign. So rev-vdW-DF2 missed our pass mark (0.2 eV and 25%, with differences under 50% off and 85% right in sign). Trends between faces are barely tested. No measured case had a halogen, a precursor or a large ligand, or was on Mo or a compound.", "A random 75 early fragments were searched again, about three times as hard and from another seed. In rev-vdW-DF2 that found a state over 0.1 eV lower (3% of a mean formation energy) in 6 of them, by at most 0.8 eV. The larger ones among them had had about 50 to 65 starts on PET-MAD, where later ones have 112."], "first_starts_that_became_something_else_on_PET-MAD": {"cyclo[CCCCH2CCCH2CH2]* + H*": 3}, "formation_energy_eV": {"reaction": "8 CH4(g) → cyclo[CCCH2CH2CCCH2CH]* + 12.5 H2(g)", "rev-vdW-DF2": 6.97, "r²SCAN+rVV10": 7.71, "optB88-vdW": 7.21, "RPBE": 9.98, "range": "3.01 eV, 38% of their mean size (0.74 eV without RPBE)", "signs": "agree"}, "in_rev-vdW-DF2": {"bonded": "C to 2 Ir (×4); C to 1 Ir", "bonds_to_the_slab_Å": {"C1–Ir(s)": [2.0, 2.23], "C2–Ir(s)": [2.08, 2.17], "C9–Ir(s)": [2.04, 2.21], "C10–Ir(s)": [2.02, 2.27], "C14–Ir(s)": [2.18]}, "own_bonds_Å": {"C1–C2": 1.43, "C2–C3": 1.52, "C3–C6": 1.56, "C6–C9": 1.52, "C9–C10": 1.42, "C10–C11": 1.51, "C1–C14": 1.49, "C11–C14": 1.53}, "bader_charge_e": -0.56, "bader_charges_e": {"C1": -0.22, "C2": -0.18, "C3": 0.05, "C6": 0.04, "C9": -0.2, "C10": -0.2, "C11": 0.05, "C14": -0.07}, "work_function_eV": {"clean": 5.75, "with_it": 4.52}, "d_band_centre_of_the_bonded_atoms_when_clean_eV": -2.13, "largest_move_of_a_slab_atom_Å": 0.18, "wavenumbers_cm-1": "151 173 216 247 273 307 339 402 409 440 466 519 581 635 693 715 796 832 860 880 908 950 975 998 1037 1073 1114 1153 1168 1192 1245 1262 1285 1304 1343 1408 1415 1438 2898 2918 2942 2958 2987 2993 2996", "poses_and_their_eV_above_it_on_the_structures_mesh": [["C to 2 Ir (×4); C to 1 Ir", 0.0], ["C to 2 Ir (×2); C to 1 Ir (×3)", 1.31]], "structure_Å": "C1 0.00 0.00 1.61; C2 0.72 1.23 1.77; C3 0.57 2.13 2.99; H4 1.52 2.65 3.18; H5 0.38 1.48 3.86; C6 -0.56 3.19 2.83; H7 -1.09 3.33 3.79; H8 -0.12 4.16 2.57; C9 -1.57 2.82 1.75; C10 -2.33 1.63 1.75; C11 -2.21 0.51 2.76; H12 -1.80 0.88 3.72; H13 -3.19 0.07 2.96; C14 -1.29 -0.54 2.12; H15 -1.20 -1.48 2.67; Ir(s) -0.71 1.54 0.17; Ir(s) 0.76 -0.96 0.03; Ir(s) 2.04 1.47 0.18; Ir(s) -2.05 3.91 0.09; Ir(s) -3.47 1.47 0.08; Ir(s) -2.03 -0.96 0.11"}, "run_times": ["a search for a fragment's poses with the learned potential PET-MAD (111 atoms): 667 s on 16 vCPUs (AMD EPYC).", "relaxations with a learned potential, and not DFT (111 atoms): 8 s on one shared H100.", "rev-vdW-DF2 relaxation of a slab, 3 runs (96 to 111 atoms): 58 to 166 s each on 16 vCPUs (AMD EPYC).", "rev-vdW-DF2 single point on a slab, with a search for lower electronic states, 3 runs (96 to 111 atoms): 30 to 673 s each on 16 vCPUs (AMD EPYC).", "r²SCAN+rVV10 single point on a slab, with a search for lower electronic states, 2 runs (96 to 111 atoms): 206 to 354 s each on 16 vCPUs (AMD EPYC).", "optB88-vdW single point on a slab, with a search for lower electronic states, 2 runs (96 to 111 atoms): 52 to 110 s each on 16 vCPUs (AMD EPYC).", "RPBE single point on a slab, with a search for lower electronic states, 2 runs (96 to 111 atoms): 39 to 66 s each on 16 vCPUs (AMD EPYC).", "rev-vdW-DF2 force constants of an adsorbate by finite differences in the DFT code, 3 runs (111 atoms): 694 to 952 s each on 16 vCPUs (AMD EPYC)."]}